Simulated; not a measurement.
{"formula": "CsPbI3", "space_group": "Pnma", "property": "relaxed structure and ground state", "method": {"name": "r²SCAN+rVV10", "program": "dft", "spin_orbit_shift_from": {"band gap": "r²SCAN+rVV10+SOC", "formation energy": "r²SCAN+rVV10+SOC"}, "in_general": "The crystal is relaxed with density functional theory in a plane-wave PAW code, using r²SCAN+rVV10, with spin. That is r²SCAN, a meta-GGA functional, with the nonlocal rVV10 term for dispersion forces. DFT starts from a learned potential's guess (PET-MAD or PET-OMat) where that lies near the starting structure, and from the starting structure too where the guess goes far. A few collinear magnetic orders are tried wherever a moment survives, and the relaxation keeps the starting symmetry unless such an order lowers it. All this is at 0 K, for perfectly ordered crystals, without zero-point energy, spin–orbit coupling or a Hubbard U.", "caveats": ["Two forms have this group. This is the black perovskite, and the yellow form is calculated apart."]}, "caution": "Some of these results are doubtful; see the notes after them.", "structure": {"cell": {"a": 9.057, "b": 12.462, "c": 8.275}, "sites": [["Cs", "4c", 0.09, 0.25, 0.4608], ["Pb", "4a", 0, 0, 0], ["I", "4c", 0.4975, 0.25, 0.5826], ["I", "8d", 0.1898, 0.5392, 0.6788]], "relaxed_in": "r²SCAN+rVV10", "starting_structure": "a measured one from the Crystallography Open Database", "before_relaxation": {"space_group": "Pnma", "cell": {"a": 8.864, "b": 12.484, "c": 8.578}, "sites": [["Cs", "4c", 0.0616, 0.25, 0.4799], ["Pb", "4a", 0, 0, 0], ["I", "4c", 0.497, 0.25, 0.5646], ["I", "8d", 0.1987, 0.5327, 0.6955]]}}, "values": {"volume_Å3_per_atom": 46.7, "density_g_per_cm3": 5.13, "formation_energy_eV_per_atom": -1.17, "cohesive_energy_eV_per_atom": 2.82, "band_gap_eV": 2.06, "least_direct_gap_eV": 2.06, "formation_energy_with_spin_orbit_eV_per_atom": -1.113, "band_gap_with_spin_orbit_eV": 0.98, "magnetic_order": "none"}, "measured": ["Measured at 295 K: a = 8.864 Å, b = 12.484 Å and c = 8.578 Å (Straus et al., Journal of the American Chemical Society, 2019; COD 4127359). The relaxed volume is 1.6% smaller. In the measured cell, the relaxed fractional coordinates put every atom within 0.30 Å of its measured place."], "notes_on_the_results": {"notes": ["Relaxed CsPbI₃: space group Pnma, 20 atoms in the primitive cell, 46.70 Å³ per atom, 5.13 g/cm³", "Neighbours: Cs has 9 I at 3.83 to 4.57 Å [1 more I at 5.46 Å]. Pb has 6 I (2 at 3.19, 2 at 3.20 and 2 at 3.21 Å) [PbI₆ octahedron, angles 86 to 94°]. I1 has 2 Pb at 3.19 Å (155° apart) and 3 Cs (1 at 3.83, 1 at 3.87 and 1 at 4.57 Å). I2 has 2 Pb at 3.20 and 3.21 Å (146° apart) and 3 Cs (1 at 3.83, 1 at 4.04 and 1 at 4.13 Å).", "DFT ends in this structure both from the starting structure and from a learned potential's guess.", "Formation energy: −1.170 eV per atom, from bcc Cs (space group Im-3m), fcc Pb (space group Fm-3m) and solid I₂ (space group Cmce).", "Magnetism: no moments survive from a start with parallel spins.", "Band gap (r²SCAN+rVV10): 2.06 eV, direct, at Γ.", "Band gap in r²SCAN+rVV10, with spin–orbit coupling: 0.98 eV, against 2.06 eV without it. The edges weren't searched for, so the gap with it may be narrower. With it the gap is direct, or nearly so.", "In r²SCAN+rVV10 the coupling raises the formation energy by 0.057 eV per atom, to −1.113."], "on_the_method": {"caveats": ["The edges weren't searched for, so the gap with spin–orbit coupling may be narrower. With it the gap is direct, or nearly so."]}}, "run_times": {"this_calculation": ["r²SCAN+rVV10 single point, 2 runs (20 atoms, spin-polarised): 20 s (12 k-points) and 21 s (18 k-points) on 16 vCPUs.", "r²SCAN+rVV10 single point (20 atoms, 8 k-points): 23 s on 4 vCPUs (Intel Xeon).", "r²SCAN+rVV10 relaxation, 3 runs (20 atoms): from 21 s (8 k-points, 5 steps) to 28 s (54 k-points, 3 steps) on 16 vCPUs (AMD EPYC), summing to 75 s.", "r²SCAN+rVV10 single point with band energies, 2 runs (20 atoms, 18 k-points): 9 s (bands at 4 k-points) and 32 s (bands at 47 k-points) on 16 vCPUs (AMD EPYC).", "r²SCAN+rVV10+SOC single point with band energies (20 atoms, 8 k-points, bands at 9 k-points): 36 s on 16 vCPUs (Intel Xeon).", "Together these used 53 vCPU-minutes."]}}